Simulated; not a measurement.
{"formula": "Sr3Ca5Te8", "space_group": "R-3m", "property": "band gap", "method": {"name": "HSE06, without phonons or spin–orbit coupling, but for the values that name the coupling", "program": "dft", "known_error": "In our tests on 150 semiconductors to which it gave 1 to 4 eV, HSE06 missed the measured gap by 0.3 eV on average, and was up to about 1 eV too narrow in ionic ones."}, "notes": ["The change that spin–orbit coupling makes to the gap is from HSE06 made self-consistent with it.", "In our tests on 16 gaps under 4 eV, HSE06 with the coupling was 0.2 eV narrower than measured on average, and it can be 1 eV narrower in an ionic crystal."], "structure": {"cell": {"a": 9.147, "c": 22.417}, "sites": [["Sr", "9d", 0.5, 0, 0.5], ["Ca", "3a", 0, 0, 0], ["Ca", "3b", 0, 0, 0.5], ["Ca", "9e", 0.5, 0, 0], ["Te", "6c", 0, 0, 0.2543], ["Te", "18h", 0.1638, 0.8362, 0.5862]], "relaxed_in": "r²SCAN+rVV10", "starting_structure": "a calculated one from the Alexandria database"}, "values": {"band_gap_eV": 2.32, "gap_type": "direct", "valence_top_at": "Γ", "conduction_bottom_at": "Γ", "least_direct_gap_eV": 2.32, "band_gap_with_spin_orbit_eV": 2.02, "least_direct_gap_with_spin_orbit_eV": 2.02}, "ground_state": {"method": "r²SCAN+rVV10", "program": "dft", "energy_above_hull_meV_per_atom": 9, "band_gap_eV": 1.94, "band_gap_with_spin_orbit_eV": 1.66, "magnetic_order": "none"}, "run_times": {"this_property": ["HSE06 single point, 2 runs (16 atoms): 16 s (2×2×2 k-mesh) and 17 s (16 k-points) on 16 vCPUs (AMD EPYC).", "HSE06+SOC single point (16 atoms, 2×2×2 k-mesh): 78 s on 16 vCPUs (AMD EPYC).", "Together these used 30 vCPU-minutes."]}}